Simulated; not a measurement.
{"formula": "Nd4PdO7", "space_group": "P-1", "property": "surface energy and band edges", "of": {"face": "(3 -1 0)", "terminations": ["O, with Nd3O5 (out of Nd6Pd2O10) at 0.59 Å, Nd at 0.93 Å and O at 2.11 Å beneath it as cut", "O, with O at 0.11 Å, Nd3Pd2O5 (out of Nd6Pd2O10) at 0.59 Å, Nd at 0.93 Å, O at 1.01 Å and O at 2.11 Å beneath it as cut"]}, "method": {"name": "r²SCAN on a slab, with HSE06 for the band edges that are marked so", "program": "our DFT code", "known_error": "In our tests on ten faces, ionisation energies were on average 0.4 eV off in HSE06 and 0.8 in r²SCAN, and up to 1.1 and 1.7 too low (MgO), and seven faces' affinities 0.3 and 0.4 eV off on average, and up to 0.9 and 1.2; the surface energy is untested."}, "notes": ["The band edges are the crystal's own, and leave out the face's states in the gap, which either side may hold.", "The cut isn't flat, but goes round some atoms.", "The slab's two sides differ, so its energy and stress are their means, and any pair of numbers is in the order of the terminations.", "The band edges leave out the 4f levels of Nd, which may really lie in the gap and set the ionisation energy or the affinity.", "The slab is bare and stoichiometric. A learned potential (PET-OMat) chose its cut and starting positions, from which r²SCAN relaxed it, with its middle held. A reconstruction may have been missed.", "The remaining notes are on the crystal's structure and ground state.", "Nd is calculated as trivalent, with its 4f electrons held in the core, so their moment and levels are left out. Its PAW file is pslibrary's, regenerated with an added f projector that was set by agreement with VASP.", "In our tests on compounds of Rh, Ir, Pd, Pt or Au with oxygen or a halogen, the gap in r²SCAN was typically 30 to 50% narrower than HSE06's, which may itself be too wide."], "values": {"mean_surface_energy_J_per_m2": 1.19, "ionisation_energy_eV": [4.48, 4.62], "electron_affinity_eV": [3.15, 3.29], "ionisation_energy_hse06_eV": [5.28, 5.36], "electron_affinity_hse06_eV": [2.61, 2.69], "filled_surface_states_above_valence_top_eV": 0.17, "empty_surface_states_below_conduction_bottom_eV": 0.62, "mean_tensile_surface_stress_averaged_over_directions_N_per_m": 1.5, "outer_atoms_move_out_from_slab_middle_A": [{"O": -0.65}, {"O": -0.65}]}, "structure": {"cell": {"a": 6.978, "b": 7.308, "c": 7.952, "alpha": 69.51, "beta": 71.87, "gamma": 84.02}, "sites": [["Nd", "2i", 0.2098, 0.6052, 0.2688], ["Nd", "2i", 0.2073, 0.6284, 0.7853], ["Nd", "2i", 0.3323, 0.172, 0.6218], ["Nd", "2i", 0.3625, 0.142, 0.1447], ["Pd", "1a", 0, 0, 0], ["Pd", "1b", 0, 0, 0.5], ["O", "2i", 0.0499, 0.9355, 0.2576], ["O", "2i", 0.1529, 0.4163, 0.0958], ["O", "2i", 0.1553, 0.4599, 0.5998], ["O", "2i", 0.2603, 0.8603, 0.9187], ["O", "2i", 0.2925, 0.9268, 0.4925], ["O", "2i", 0.4392, 0.3399, 0.2982], ["O", "2i", 0.4917, 0.2111, 0.8241]], "relaxed_in": "r²SCAN", "starting_structure": "a calculated one from the Materials Project", "slab": {"atoms": 192, "thickness_A": 16.9, "surface_cell": {"a": 7.95, "b": 21.63, "gamma": 95.0}}}, "ground_state": {"method": "r²SCAN", "program": "our DFT code", "energy_above_hull_meV_per_atom": 4, "magnetic_order_without_4f_moments": "none"}, "notes_on_the_results": {"notes": ["Relaxing forms new Nd–O bonds of 2.38 Å in place of severed ones.", "The cut breaks 16.9 Nd–O (2.31 to 2.64 Å) and 1.2 Pd–O (2.03 to 2.04 Å) bonds per nm², besides 1.2 Nd–Pd (3.08 to 3.10 Å) contacts, for the two new faces together."]}, "run_times": {"this_property": ["The learned potential PET-OMat, first guess at the structure, which DFT may not use (24 atoms): 9 s on 4 vCPUs (AMD EPYC).", "The learned potential PET-OMat, screening and relaxations of candidate slabs, 5 runs: from 8 s (at most 128 atoms) to 11 min (at most 128 atoms, 16 faces) on 16 vCPUs (AMD EPYC), summing to 22 min.", "Our DFT code, r²SCAN relaxation in a fixed cell, 5 runs (cell with vacuum): from 34 s (48 atoms, 9 k-points, 8 steps) to 5.3 min (192 atoms, 6 k-points, 6 steps) on 16 vCPUs (AMD EPYC), summing to 14 min.", "Our DFT code, r²SCAN single point, 13 runs: from 11 s (24 atoms, 36 k-points) to 10 min (192 atoms, 8 k-points, cell with vacuum) on 16 vCPUs, summing to 32 min.", "Our DFT code, r²SCAN single point (192 atoms, 21 k-points, cell with vacuum): 7.2 min on 32 vCPUs (AMD EPYC).", "Our DFT code, r²SCAN single point with band energies, 3 runs: from 8 s (24 atoms, 45 k-points, bands at 1 k-point) to 10 min (192 atoms, 8 k-points, bands at 11 k-points, cell with vacuum) on 16 vCPUs, summing to 20 min.", "Our DFT code, r²SCAN single point with band energies (24 atoms, 18 k-points, bands at 1 k-point): 27 s on 4 vCPUs (Intel Xeon).", "Our DFT code, HSE06 single point with band energies (24 atoms, 45 k-points, bands at 6 k-points): 9.3 min on 32 vCPUs (Intel Xeon).", "Our DFT code, HSE06 single point, out of memory (144 atoms, 2 k-points, cell with vacuum): 70 s on 16 vCPUs (AMD EPYC).", "Our DFT code, HSE06 single point (120 atoms, 3 k-points, cell with vacuum): 3.6 h on 32 vCPUs (Intel Xeon).", "Together these used 148 vCPU-hours.", "These runs were for 3 cuts of its faces together."]}}